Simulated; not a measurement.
{"formula": "Cu2ZnSnS4", "space_group": "I-4", "property": "relaxed structure and ground state", "method": {"name": "PBEsol", "program": "VASP 6.6.1", "in_general": "The crystal is relaxed with density functional theory in VASP, a plane-wave PAW code, using PBEsol, a GGA functional, with spin. DFT starts from a learned potential's guess (PET-MAD or PET-OMat) where that lies near the starting structure, and from the starting structure too where the guess goes far. A few collinear magnetic orders are tried wherever a moment survives, and the relaxation keeps the starting symmetry unless such an order lowers it. All this is at 0 K, for perfectly ordered crystals, without zero-point energy, spin–orbit coupling, a Hubbard U or long-range dispersion forces. VASP gives the energies, forces and stresses, and our own optimiser moves the atoms and the cell, with the stress corrected for the finite cutoff."}, "values": {"volume_Å3_per_atom": 19.42, "density_g_per_cm3": 4.7, "formation_energy_eV_per_atom": -0.48, "band_gap_eV": 0.12, "least_direct_gap_eV": 0.12, "magnetic_order": "none"}, "structure": {"cell": {"a": 5.375, "c": 10.758}, "sites": [["Cu", "2a", 0, 0, 0], ["Cu", "2c", 0, 0.5, 0.25], ["Zn", "2b", 0, 0, 0.5], ["Sn", "2d", 0, 0.5, 0.75], ["S", "8g", 0.2405, 0.2682, 0.3799]], "relaxed_in": "PBEsol", "starting_structure": "a measured one from the Crystallography Open Database", "before_relaxation": {"space_group": "I-4", "cell": {"a": 5.434, "c": 10.85}, "sites": [["Cu", "2a", 0, 0, 0], ["Cu", "2c", 0, 0.5, 0.25], ["Zn", "2b", 0, 0, 0.5], ["Sn", "2d", 0, 0.5, 0.75], ["S", "8g", 0.2434, 0.2562, 0.3782]]}}, "measured": ["Measured at 293 K: a = 5.434 Å and c = 10.850 Å (Choubrac et al., Inorganic Chemistry, 2012; COD 4328658). The relaxed volume is 3.0% smaller. In the measured cell, the relaxed fractional coordinates put every atom within 0.07 Å of its measured place."], "notes_on_the_results": {"notes": ["Relaxed Cu₂ZnSnS₄: space group I-4, 8 atoms in the primitive cell, 19.42 Å³ per atom, 4.70 g/cm³", "Neighbours: Cu1 has 4 S at 2.27 Å [CuS₄ tetrahedron]. Cu2 has 4 S at 2.28 Å [CuS₄ tetrahedron, angles 104 to 112°]. Zn has 4 S at 2.33 Å [ZnS₄ tetrahedron]. Sn has 4 S at 2.44 Å [SnS₄ tetrahedron]. S has 2 Cu at 2.27 and 2.28 Å, 1 Zn at 2.33 Å and 1 Sn at 2.44 Å. The shortest Cu–Zn distance is 3.80 Å, Cu–Sn 3.80 Å, Cu–Cu 3.80 Å and Zn–Sn 3.80 Å.", "Formation energy: −0.480 eV per atom, from fcc Cu (space group Fm-3m), hcp Zn (space group P6_3/mmc), white Sn (space group I4_1/amd; PBEsol puts this form 30 meV per atom lower than grey Sn) and orthorhombic S₈ (space group Fddd).", "Magnetism: no moments survive from a start with parallel spins.", "Band gap (PBEsol): 0.12 eV, direct, at Γ."]}, "run_times": {"this_calculation": ["VASP, PBEsol single point, 2 runs (8 atoms): 20 s (32 k-points, spin-polarised, light settings) and 27 s (128 k-points) on 16 vCPUs (AMD EPYC).", "The learned potential PET-OMat, finite-difference Hessian to precondition DFT's relaxation (8 atoms): 9 s on 4 vCPUs (Intel Xeon).", "VASP, PBEsol relaxation (8 atoms, 75 k-points, 3 steps): 49 s on 16 vCPUs (Intel Xeon).", "VASP, PBEsol single point with band energies (8 atoms, 128 k-points, bands at 132 k-points): 97 s on 16 vCPUs (Intel Xeon).", "Together these used 52 vCPU-minutes."]}}